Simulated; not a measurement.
{"formula": "SrCu3O4", "space_group": "Cmmm", "property": "dielectric response", "method": {"name": "r²SCAN finite displacements for the vibrations and the Born charges, by forces and Berry phases, and HSE06 perturbation theory for the electronic permittivity, at 0 K, in its magnetic order", "program": "dft", "known_error": "In our tests of this method on magnetic insulators in which HSE06 gave a value, most of them with a U, the electronic permittivity was typically 5% from the measured one (12 crystals, whose mean errors reached 10%), and the static one typically 7% (15, many measured at room temperature, whose mean errors reached 21%)."}, "notes": ["Perturbation theory here doesn't take r²SCAN with spin, so the electronic permittivity is HSE06's, on the same structure.", "The indices and the reflectance, at normal incidence, hold well below the gap and above the vibrations, and the polarisability is by Clausius and Mossotti's relation. A single permittivity is a mean over directions, and the single index and the reflectance follow from the mean electronic permittivity. The principal indices are listed lowest first, and the birefringence is their spread.", "Tensors have x along a and y in the plane of a and b, and a Born tensor is that of the atom at its site's listed position, with a row for each direction of the field. An element's sites are numbered in the structure's order.", "The listed frequencies are harmonic, at Γ and transverse, with each degenerate set given once. Stability away from Γ wasn't calculated.", "The remaining notes are on the crystal's structure and ground state.", "r²SCAN can choose the wrong magnetic order, or give one to a crystal that really has none."], "caution": "Some of these results are doubtful; see the notes after them.", "values": {"static_permittivity": 9.17, "electronic_permittivity": 4.38, "ionic_permittivity": 4.79, "refractive_index": 2.09, "principal_refractive_indices": [1.744, 2.24, 2.253], "birefringence": 0.508, "reflectance_below_the_gap": 0.125, "electronic_polarisability_Å3_per_formula_unit": 13.4, "static_permittivity_tensor": [[10.1, 0, 0], [0, 10.5, 0], [0, 0, 6.92]], "electronic_permittivity_tensor": [[5.02, 0, 0], [0, 5.07, 0], [0, 0, 3.04]], "born_charges_e": [{"site": "Sr", "mean": 2.69, "tensor": [[2.61, 0, 0], [0, 2.58, 0], [0, 0, 2.87]]}, {"site": "Cu1", "mean": 1.89, "tensor": [[2.39, 0, 0], [0, 2.93, 0], [0, 0, 0.36]]}, {"site": "Cu2", "mean": 1.69, "tensor": [[2.38, 0, 0], [0, 2.24, 0], [0, 0, 0.43]]}, {"site": "O", "mean": -1.99, "tensor": [[-2.44, 0.64, 0], [-0.57, -2.5, 0], [0, 0, -1.02]]}], "infrared_active_frequencies_cm-1": [135, 141, 146, 147, 260, 269, 310, 429, 497, 539, 593], "permittivity_that_each_adds": [0.68, 0.68, 0.46, 0.01, 0.02, 0.61, 0.24, 0.06, 1.03, 0.94, 0.07], "other_optical_frequencies_cm-1": [123, 130, 147, 183, 239, 290, 382, 505, 559, 603], "highest_polar_longitudinal_frequency_cm-1": 679}, "structure": {"cell": {"a": 5.469, "b": 10.918, "c": 3.56}, "sites": [["Sr", "2a", 0, 0, 0], ["Cu", "2c", 0.5, 0, 0.5], ["Cu", "4j", 0, 0.249, 0.5], ["O", "8q", 0.2525, 0.126, 0.5]], "relaxed_in": "r²SCAN", "starting_structure": "a calculated one, made by putting other elements into a structure from the Materials Project or the Crystallography Open Database and relaxing it with the learned potential PET-OMat"}, "ground_state": {"method": "r²SCAN", "program": "dft", "energy_above_hull_meV_per_atom": 27, "magnetic_order": "antiferromagnetic"}, "notes_on_the_results": {"notes": ["Of the 4.79 that the ions add to the mean permittivity, 1.03 comes from the vibration at 497 cm⁻¹ (kinetic energy 75% O and 25% Cu), 0.94 from that at 539 cm⁻¹ (79% O and 21% Cu) and 0.68 from that at 141 cm⁻¹ (68% Sr and 26% Cu). The lowest vibration that adds 0.1 or more is at 135 cm⁻¹ (69% Sr and 29% Cu), and adds 0.68. The polar vibrations' mean frequency, weighted by what each adds and taken over inverse squares, is 206 cm⁻¹.", "The lowest optical vibration's kinetic energy is 90% Cu, and the highest one's 96% O.", "Where the gap without exact exchange is narrow or closed, as it is here, HSE06's electronic permittivity can be far off.", "The structure's symmetry forbids piezoelectricity.", "For comparison, the crystal was relaxed again and calculated wholly in PBEsol, with a U of 7 eV on Cu. Its volume there is 0.6% smaller. That gives a mean electronic permittivity of 7.00 and a static one of 12.0, with the lowest vibration at 103 cm⁻¹. That relaxation, and any run in PBEsol with phonons or Berry phases, count in this record's times, but not in its values.", "The remaining notes are on the crystal's structure and ground state.", "Without a U, the gap in r²SCAN of a compound with moments on an open d shell can be several times too narrow."]}, "run_times": {"this_property": ["r²SCAN finite-difference Γ-point phonons with their ground state (16 atoms, 120 k-points, spin-polarised): 10 min on 16 vCPUs (AMD EPYC).", "r²SCAN single point with Berry-phase polarisation, 12 runs (16 atoms, 294 k-points, spin-polarised): 1.7 to 3.9 min each on 16 vCPUs (AMD EPYC), summing to 32 min.", "HSE06 single point (16 atoms, 45 k-points, spin-polarised): 43 s on 16 vCPUs (AMD EPYC).", "HSE06 DFPT permittivity and Born charges with their ground state (16 atoms, 45 k-points, spin-polarised): 17 min on 32 vCPUs (AMD EPYC).", "PBEsol+U single point, 5 runs (16 atoms, spin-polarised): from 7 s (36 k-points, light settings) to 21 s (240 k-points) on 4 vCPUs (AMD EPYC), summing to 60 s.", "PBEsol+U single point (16 atoms, 288 k-points, spin-polarised): 12 s on 16 vCPUs (AMD EPYC).", "PBEsol+U search for the lowest filling of the orbitals, 2 runs (16 atoms, 18 k-points, spin-polarised, light settings): 5 to 10 s each on 4 vCPUs (AMD EPYC).", "PBEsol+U relaxation (16 atoms, 96 k-points, spin-polarised, 6 steps): 15 s on 16 vCPUs (AMD EPYC).", "PBEsol+U single point with band energies, 3 runs (16 atoms, 240 k-points, spin-polarised): from 11 s (bands at 15 k-points) to 21 s (bands at 110 k-points) on 16 vCPUs (AMD EPYC), summing to 44 s.", "PBEsol+U DFPT Γ-point phonons, permittivity and Born charges with their ground state (16 atoms, 120 k-points, 480-point k-mesh for the field's response in a reduced basis, spin-polarised): 17 min on 16 vCPUs (AMD EPYC).", "Together these used 26 vCPU-hours."]}}